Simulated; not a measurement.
{"formula": "MgS", "space_group": "F-43m", "property": "an insulator's optical gap, which is its quasiparticle gap less the exciton's binding", "method": {"name": "G₀W₀ with the Bethe–Salpeter equation, starting from the crystal as relaxed in r²SCAN", "program": "dft", "as_run": ["Optical gap by G₀W₀ and the Bethe–Salpeter equation, in the DFT code, from r²SCAN's states on its structure from r²SCAN. Spin–orbit coupling, phonons and the ions' screening are left out."], "by_quantity": ["optical gap: G₀W₀ and the Bethe–Salpeter equation, for the lowest exciton, which may be dark or indirect"], "in_general": "The lowest singlet exciton's binding energy is taken off G₀W₀'s gap from r²SCAN, which copper can make 1 eV too low. Spin–orbit coupling, phonons and the ions' screening are left out. The result missed 45 measured optical gaps above 3 eV by 0.4 eV on average, against HSE06's 0.8. It was 0.3 eV too high in d⁰ and f⁰ oxides under 5 eV, probably partly because our basis is incomplete, and averaged 0.3 too low above 5 eV. The DFT code calculates the quasiparticle levels and solves the equation. Our own scripts extrapolate both in k-points and basis, subtract the binding from the gap, and use the Wannier–Mott formula for an exciton that is too wide.", "caveats": ["No parameter was fitted to measurement, but r²SCAN is G₀W₀'s usual start here because it came nearest to measured gaps in tests, which may have included this crystal."]}, "notes": ["Optical gap by G₀W₀ and the Bethe–Salpeter equation, in the DFT code, from r²SCAN's states on its structure from r²SCAN. Spin–orbit coupling, phonons and the ions' screening are left out."], "structure": {"cell": {"a": 5.663}, "sites": [["Mg", "4a", 0, 0, 0], ["S", "4c", 0.25, 0.25, 0.25]], "relaxed_in": "r²SCAN", "starting_structure": "a calculated one from the Open Quantum Materials Database"}, "values": {"optical_gap_by_G₀W₀_and_the_Bethe–Salpeter_equation_in_eV": 5.27, "energy_of_the_lowest_direct_exciton_by_G₀W₀_and_the_Bethe–Salpeter_equation_in_eV": 5.27, "excess_of_the_least_direct_gap_over_the_band_gap_by_G₀W₀_before_the_exciton_in_eV": 0, "binding_energy_of_the_exciton_that_the_optical_gap_counts_in_eV": 0.28, "band_gap_by_G₀W₀_before_the_exciton_in_eV": 5.55, "is_found_to_have_a_dark_or_weak_lowest_exciton_with_no_bright_line_within_0.4_eV_(counted_as_no_if_its_brightness_isn't_calculated)": false}, "notes_on_the_results": {"notes": ["Band gap by G₀W₀: 5.55 eV, direct, at Γ.", "On r²SCAN's bands, all moved by one shift, the equation binds the lowest singlet exciton by 0.28 eV below the least direct gap, with an electronic permittivity of 3.36 in the random-phase approximation, after numerical corrections to the 0.31 and 0.29 eV that meshes of 2197 and 4096 k-points give. On G₀W₀'s own levels, by a run on a coarse mesh, that becomes 0.28 eV.", "The lowest singlet (3 states alike) is bright.", "Optical gap: 5.27 eV, with a numerical error of about 0.06 eV."], "on_the_method": {"uncertainty_of_the_calculation": {"optical gap": "0.06 eV"}}}, "run_times": {"this_calculation": ["G₀W₀@r²SCAN quasiparticle energies with their ground state, 6 runs (2 atoms): from 4 s (2×2×2 k-mesh, 111 bands, 100 eV screening cutoff) to 23 s (2×2×2 k-mesh, 1,523 bands, 600 eV screening cutoff) on 4 vCPUs (Intel Xeon), summing to 56 s.", "r²SCAN single point with band energies, 3 runs (2 atoms): from 3 s (9×9×9 k-mesh, bands at 53 k-points) to 5 s (6×6×6 k-mesh, bands at 9 k-points) on 4 vCPUs, summing to 11 s.", "r²SCAN DFPT permittivity and Born charges with their ground state (2 atoms, 6×6×6 k-mesh, 6×6×6 k-mesh for the field's response in a reduced basis, 10×10×10 k-mesh for the sum of the electric susceptibility): 8 s on 4 vCPUs (AMD EPYC).", "BSE@r²SCAN singlet and triplet excitons with their ground state and RPA screening, 5 runs (2 atoms): from 2 s (5×5×5 k-mesh, 3 valence and 1 conduction band, 36 empty bands in the screening, 50 eV screening cutoff) to 8.4 min (16×16×16 k-mesh, 3 valence and 1 conduction band, 36 empty bands in the screening, 50 eV screening cutoff) on 16 vCPUs (Intel Xeon), summing to 9.6 min.", "BSE@G₀W₀@r²SCAN singlet exciton with its quasiparticle energies and ground state (2 atoms, 5×5×5 k-mesh, 3 valence and 1 conduction band, 103 empty bands in the screening, 100 eV screening cutoff): 6 s on 16 vCPUs (Intel Xeon).", "Together these used 2.7 vCPU-hours."]}}